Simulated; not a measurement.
{"formula": "Ba2Cu2CoO2S2", "space_group": "I4/mmm", "property": "surface energy and band edges", "of": {"face": "(1 0 1)", "termination": "half a plane of O, with Ba at 0.38 Å beneath it as cut"}, "method": {"name": "r²SCAN on a slab, with HSE06 for the band edges that are marked so", "program": "dft", "known_error": "Magnets with a gap are untested, and on ten faces of other crystals ionisation energies were on average 0.8 eV too low in r²SCAN and 0.4 eV off in HSE06, and up to 1.7 and 1.1 too low."}, "notes": ["The slab was started in the crystal's magnetic order, and no other was tried at the face.", "The band edges are the crystal's own, and leave out the face's states in the gap.", "The moments are sizes, for each element's outermost atoms, however deep those lie. Each is within a sphere whose radius is about 0.4 of its atom's shortest bond, so a change in that bond at the face changes the value by that alone.", "The cut leaves half of one plane on each side, and a face that ends in a whole plane can have very different values.", "The slab's atoms weren't shaken in DFT, so any distortion that orders the orbitals at the face may have been missed. In our tests with a U on six faces whose ions have a choice of orbitals, shaking lowered two surface energies, by 12 and 23%.", "The slab is bare and stoichiometric. A learned potential (PET-OMat) chose its cut and starting positions, from which r²SCAN relaxed it, with its middle held. A reconstruction may have been missed.", "The remaining notes are on the crystal's structure and ground state.", "r²SCAN can choose the wrong magnetic order, or give one to a crystal that really has none.", "r²SCAN puts the magnetic metals Cr, Fe and Co too low in energy beside many of their compounds, so this crystal's energy above the hull may be too high."], "caution": "The crystal's structure or ground state is in some doubt; see the notes after the results.", "values": {"surface_energy_J_per_m2": 0.85, "ionisation_energy_eV": 3.09, "electron_affinity_eV": 2.16, "ionisation_energy_hse06_eV": 3.7, "electron_affinity_hse06_eV": 1.35, "gap_at_face_eV": 0.8, "filled_surface_states_above_valence_top_eV": 0.12, "tensile_surface_stress_averaged_over_directions_N_per_m": -0.5, "outer_atoms_move_out_from_slab_middle_A": {"O": -0.24}, "moment_within_spheres_of_topmost_atoms_μB": {"Co": 2.22}, "their_moment_within_spheres_in_the_crystal_μB": {"Co": 2.38}}, "structure": {"cell": {"a": 4.006, "c": 19.366}, "sites": [["Ba", "4e", 0, 0, 0.4036], ["Cu", "4d", 0, 0.5, 0.25], ["Co", "2a", 0, 0, 0], ["O", "4c", 0, 0.5, 0], ["S", "4e", 0, 0, 0.1812]], "relaxed_in": "r²SCAN", "starting_structure": "a calculated one from the Materials Project", "slab": {"atoms": 90, "thickness_A": 19.6, "surface_cell": {"a": 8.01, "b": 10.1, "gamma": 101.7}}}, "ground_state": {"method": "r²SCAN", "program": "dft", "energy_above_hull_meV_per_atom": 90, "magnetic_order": "antiferromagnetic"}, "notes_on_the_results": {"notes": ["The cut breaks 10.1 Ba–O (2.74 Å), 10.1 Ba–S (3.25 to 3.30 Å), 5.0 Cu–S (2.41 Å) and 2.5 Co–O (2.00 Å) bonds per nm², besides 5.0 Cu–Cu (2.81 to 2.86 Å) contacts, for the two new faces together.", "Another cut of this face gives 0.75 J/m², as the mean of its two sides.", "Another cut of this face gives 0.77 J/m², as the mean of its two sides.", "The remaining notes are on the crystal's structure and ground state.", "In its magnetic order, a distortion strains the crystal by up to 0.9%, which is averaged out in the structure that is given.", "Without a U, the gap in r²SCAN of a compound with moments on an open d shell can be several times too narrow."]}, "run_times": {"this_property": ["The learned potential PET-OMat, first guess at the structure, which DFT may not use (18 atoms): 12 s on 4 vCPUs (AMD EPYC).", "The learned potential PET-OMat, screening and relaxations of candidate slabs, 4 runs: from 49 s (at most 96 atoms, 1 face) to 3.2 min (at most 96 atoms, 10 faces) on 16 vCPUs, summing to 8.2 min.", "r²SCAN relaxation in a fixed cell, 10 runs (spin-polarised, cell with vacuum): from 44 s (54 atoms, 16 k-points, 2 steps) to 17 min (90 atoms, 9 k-points, 6 steps) on 16 vCPUs, summing to 62 min.", "r²SCAN single point, 20 runs (spin-polarised): from 14 s (18 atoms, 100 k-points) to 14 min (90 atoms, 12 k-points, cell with vacuum) on 16 vCPUs, summing to 71 min.", "r²SCAN single point with band energies, 5 runs (spin-polarised, cell with vacuum): from 3.6 min (54 atoms, 25 k-points, bands at 28 k-points) to 22 min (90 atoms, 12 k-points, bands at 17 k-points) on 16 vCPUs, summing to 60 min.", "r²SCAN single point with band energies, 2 runs (18 atoms, bands at 1 k-point, spin-polarised): 12 s (24 k-points) and 19 s (75 k-points) on 4 vCPUs (AMD EPYC).", "HSE06 single point with band energies (18 atoms, 24 k-points, bands at 2 k-points, spin-polarised): 65 s on 16 vCPUs (AMD EPYC).", "HSE06 single point, 5 runs (spin-polarised, cell with vacuum): from 5.5 min (54 atoms, 4 k-points) to 8.6 min (72 atoms, 4 k-points) on 16 vCPUs, summing to 33 min.", "Together these used 63 vCPU-hours.", "These runs were for 5 cuts of its faces together."]}}